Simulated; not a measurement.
{"formula": "Al2Te5", "space_group": "C2/m", "property": "vacancy", "of": {"defect": "Al vacancy", "charge": 0}, "method": {"name": "r²SCAN+rVV10 supercell, relaxed in a fixed cell", "program": "dft", "known_error": "In 25 pure metals the vacancy's energy was 0.3 eV from the measured one on average and up to 1.1 eV off, and five vacancies other than O's in compounds with a gap were 0.2 to 1.1 eV too low; no alloy or metallic compound was checked, and of magnetic compounds only two oxides, whose O vacancies were 0.3 and 0.9 eV too high."}, "notes": ["It is in a supercell of 63 atoms that repeats every 11.1 Å.", "In the compound the chemical potential of Al is at most its element's, and wherever it is lower, the vacancy costs less by as much.", "Only the neutral defect was calculated, though in a crystal with a gap a charged one may cost less.", "The values leave out spin–orbit coupling.", "The remaining notes are on the crystal's structure and ground state.", "Without spin–orbit coupling, a narrow gap in r²SCAN+rVV10 of a compound of Sb, Te, Hg or Tl can be too wide as well as too narrow."], "structure": {"cell": {"a": 13.705, "b": 4.168, "c": 9.945, "beta": 126.79}, "sites": [["Al", "4i", 0.3726, 0, 0.5972], ["Te", "2a", 0, 0, 0], ["Te", "4i", 0.182, 0, 0.607], ["Te", "4i", 0.4116, 0, 0.1242]], "relaxed_in": "r²SCAN+rVV10", "starting_structure": "a calculated one from the Materials Project"}, "values": {"formation_energy_with_its_atom_put_in_its_element_eV": 2.69, "the_same_with_no_atom_moved_eV": 3.32, "element_as": "fcc Al (space group Fm-3m)", "change_of_net_moment_muB": 1.0}, "ground_state": {"method": "r²SCAN+rVV10", "program": "dft", "energy_above_hull_meV_per_atom": 0, "magnetic_order": "none"}, "notes_on_the_results": {"notes": ["Relaxing moves the nearest atoms: 4 Te by between 1.40 Å inwards and 0.13 Å outwards. The only distance that shortens by 0.4 Å or more, to under 3.6 Å, is Te–Te, from 4.51 to 2.80 Å.", "The crystal's gap in r²SCAN+rVV10 is 1.17 eV, and the vacancy leaves 1.0 empty states about 0.1 eV above the valence band. Further empty levels lie down to about 0.2 eV under the conduction band.", "A learned potential (PET-OMat) gave DFT its first guess. It also pushed the atoms around this vacancy to look for other minima, and the lowest that it reached in that way led DFT to the form that counts. Such a search can miss a still lower one. Seven further starting structures for DFT had a new bond between two of the vacancy's anions, or one anion moved into the empty site. Those gave no clearly lower form. Also relaxed: the same site from a starting structure with bonded anions, 0.09 eV higher (its largest move is Te's 1.44 Å and its shortest new contact is Te–Te at 2.81 Å); the same site from its first guess, 0.14 eV higher (its largest move is Te's 0.79 Å and its shortest new contact is Te–Te at 3.55 Å); the same site from a starting structure with bonded anions, 0.46 eV higher (its largest move is Te's 0.65 Å and its shortest new contact is Te–Te at 2.86 Å)."]}, "run_times": {"this_property": ["The learned potential PET-OMat, relaxations of a supercell with a vacancy (62 atoms, 1 defect position): 54 s on 16 vCPUs (AMD EPYC).", "r²SCAN+rVV10 relaxation in a fixed cell, 18 runs (6 k-points): from 46 s (63 atoms, 6 steps) to 4.3 min (62 atoms, spin-polarised, 14 steps) on 16 vCPUs (AMD EPYC), summing to 33 min.", "r²SCAN+rVV10 single point, 24 runs (62 atoms): from 29 s (9 k-points) to 96 s (6 k-points, spin-polarised) on 16 vCPUs (AMD EPYC), summing to 26 min.", "r²SCAN+rVV10 single point, 2 runs (7 atoms): 10 s (54 k-points) and 11 s (81 k-points) on 4 vCPUs (AMD EPYC).", "Together these used 16 vCPU-hours.", "Its runs, timed or not, include those on the perfect crystal, but not any shared ones behind its element's energy."]}}